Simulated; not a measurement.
{"property": "capture of carriers at a defect's level", "host": "hafnon, HfSiO₄", "formula": "HfSiO4", "space_group": "I4_1/amd", "defect": "a vacancy of Hf", "symbol": "v_Hf", "level": "(+1/0)", "series": ["Capture at the levels of v_Hf in hafnon, HfSiO₄", "Capture at the (+1/0) level of v_Hf in hafnon, HfSiO₄, alone and with a neighbouring defect", "Capture at the (+1/0) level of defects on a site of Hf in hafnon, HfSiO₄", "Capture at the (+1/0) level of a vacancy on a cation's site, in several hosts"], "method": "Every value is calculated by DFT, and not measured, in our plane-wave PAW DFT code. Each is under its method's name: the screened hybrid HSE06; DD-r²SCAN, which is r²SCAN with a share of 1/ε∞ = 0.269 of unscreened exact exchange; the middle-range hybrid HISS; or plain r²SCAN, whose gap is too narrow. The cell has 180 sites, on r²SCAN's lattice, with one mean-value k-point and smooth cutoffs centred on 510 eV (HSE06 and HISS) and 540 eV (DD-r²SCAN and r²SCAN). Each charge's start came from a search of many sites, shapes and spins in r²SCAN and HSE06, on an earlier build. HSE06 relaxed those starts. To find two states that a downhill path joins, one charge's structure is then given the other charge and relaxed. Each method relaxed both states at those spins, and followed each along the line through the minima, with closed shells kept unpolarised. Lower electronic states were searched for at both minima's structures, and not at the other points. The points take a looser SCF tolerance than the default, which moved a test's energy by under 0.2 meV. Where the carrier leaves its orbital on the defect, the difference of the two curves is extended as a straight line. Levels have Kumagai and Oba's correction (Phys. Rev. B 89, 195205), and count from that method's own band edges. The ions beyond the cell are added, as a second vibration that a point charge displaces, to the relaxation energies, Huang–Rhys factors, light, barriers and cross-sections. Cross-sections follow Alkauskas, Yan and Van de Walle (Phys. Rev. B 90, 075202), on each method's anharmonic curves. All take HSE06's electron–phonon coupling with the bands within 26 meV of the edge, uncorrected for the cell's charge, and a point charge's Sommerfeld factor at HSE06's harmonic mean mass. That analysis is by our own code. There is no spin–orbit coupling, dispersion term, vibrational entropy or narrowing of the gap by vibrations.", "lab_check": {"result": "This kind missed most of the marks that were set before it was compared with measurements. Only its levels passed. The figures are HSE06's, mostly for Si, Ge and GaN, and no gate oxide or silicon nitride was checked.", "levels": "Passed in HSE06 and DD-r²SCAN, and missed in the other two. 55 of 57 were found, and missed by 0.13 eV on average (10% of the gap), and by up to 0.67. DD-r²SCAN's missed by 0.13, HISS's by 0.18 and r²SCAN's by 0.28. Differences within a host missed by 0.14 eV, which is 90% of their mean size, though those over 0.2 eV had the right sign in 93% of pairs. The only three in oxides (Ga₂O₃ and ZnO) were all about 0.4 eV too shallow (34 to 71% of their depth). HSE06's gaps of GaN and AlN are 8% too narrow, and the other hybrids' 5 to 16% too wide. Oxides' gaps may be further off.", "relaxation_energies": "Missed. 20 were too large by 0.17 eV on average (53% of the measured mean), as an offset and not a factor, and the other hybrids' were larger still. In GaN about 0.07 eV of that comes from how the measured ones are defined. Changes within a host were good to 28%, and those over 0.1 eV had the right sign in 96% of pairs. Ten phonon energies were 37% too low, largely as they leave out the ions beyond the cell.", "light": "Missed. All 16 energies were too low, by 0.45 eV on average (17%; DD-r²SCAN's missed by 12% and HISS's by 11%) and by up to 1.3 in ZnO, though changes over 0.2 eV within a host all had the right sign. Ten widths in GaN were within 11% on average, but their order was unreliable.", "cross_sections": "Missed badly. 30 of 44 got a value. The 16 that release under three times their relaxation energy were off by a median factor of 10, and by up to 10⁵. The other 14 were off by a median factor of about 6,000, and by up to 10¹⁰ or more, nearly all too low, as were all 7 at attractive centres.", "barriers": "Missed. The cross-sections' own had a value for only 11, which missed by 0.02 eV on average, or as much as their size. Of the 16 classical barriers on the curves, 8 were under 0.1 eV, and the rest were 0.12 to 2.3 eV. So a high barrier or a small cross-section here doesn't show that the real capture is slow."}, "known_error": "A random sample, of 69 levels of 25 defects, was repeated in HSE06 in a cell about twice as large, at one k-point. In gaps over 2 eV the levels moved by 0.3% of the gap on average, the relaxation energies by 1.5% of their mean and the barriers by 5% of theirs. In narrower gaps those were 1.3%, 7% and 27%, the last mostly in a few cases. Cross-sections typically moved under twofold, but at worst by over 10⁵ (in Ge). By the later, fuller set of those repeats, about one in nine distances between the minima, and one in seven Huang–Rhys factors, moved by 10% or more. Searching 26 crossings in all coordinates changed their barriers by about 20% of their mean, and lowered 5 by over 0.1 eV. In a small cell, VASP's HSE06 repeated 172 sums of the two relaxation energies to 0.3% of their mean in the wider gaps, and to 0.5% in the narrower. In one more it ended in another electronic state, and was 55% higher. A barrier that rests on an extended curve is rough. Searching 61 defects again, with three times the random moves, found a lower state at 7 of their 183 stable charges (4%).", "definitions": "Q is the mass-weighted distance along the straight line from the higher charge's minimum (x = 0) to the lower's (x = 1). A charge's relaxation energy is its energy at the other's structure above its own minimum. Its phonon energy is from the cell's curvature along Q about that minimum, and its Huang–Rhys factor counts the phonons in its relaxation. A barrier on the curves is the least classical energy at which the two states meet, with the carrier at its band's edge. Tunnelling or a crossing off the line can make a real activation energy far lower, and a repulsive centre's field adds to it. Marcus's is (released − λ)²/4λ, for the mean relaxation energy λ, where the two are within twofold. A capture is inverted if it releases more than the final charge's relaxation energy. Light's energies are vertical ones, between the level and that band's edge. They're given where they lie in the gap and both charges keep the carrier on the defect, and don't show that it glows. A width is at half height, for a Gaussian. It takes one vibration along the line for all those in the cell, and so is narrower than they would give wherever soft and stiff ones both take part. A cross-section is for direct capture by many phonons alone, into one final structure, and is the coefficient over √(3kT/m), with the density-of-states mass. It leaves out capture through excited or hydrogen-like states, other vibrations, Auger capture and light, so a real one can be far larger. The carrier is taken to be in its band, though many oxides trap holes by themselves. A host's atom between the sites, with an empty site beside it, has sometimes just swung aside by about 1 Å, with its bonds whole. A small v is a vacancy.", "notes_with_values_in_HSE06_unless_they_name_another_method": ["Some of these results are doubtful; see the notes after them."], "band_gap_eV": {"HSE06": 7.24, "DD-r²SCAN": 8.59, "HISS": 8.21, "r²SCAN": 5.99}, "level_above_valence_band_eV": {"HSE06": 0.97, "DD-r²SCAN": 1.8, "HISS": 1.61, "r²SCAN": 0.23}, "distance_between_the_minima_u½Å": {"HSE06": 2.6, "DD-r²SCAN": 2.67, "HISS": 2.67, "r²SCAN": 2.28}, "longest_move_of_an_atom_Å": {"HSE06": 0.16, "DD-r²SCAN": 0.17, "HISS": 0.17, "r²SCAN": 0.13}, "part_of_each_relaxation_energy_from_ions_beyond_the_cell_eV": 0.31, "states": [{"charge": 1, "net_spin_μB": 1, "structure_in_HSE06": "An 8-fold site of Hf is empty. Of the host's other atoms, these have drawn together: O–O from 2.83 to 1.45 Å and O–O from 2.83 to 1.45 Å. Of the host's other atoms, these have drawn apart: O–Hf from 2.26 to 3.19 Å.", "relaxation_is_a_rough_one_from_an_extended_curve_in": "r²SCAN", "relaxation_energy_eV": {"HSE06": 1.1, "DD-r²SCAN": 1.48, "HISS": 1.57, "r²SCAN": 0.71}, "phonon_energy_meV": {"HSE06": 34, "DD-r²SCAN": 36, "HISS": 37, "r²SCAN": 27}, "Huang_Rhys_factor": {"HSE06": 26.0, "DD-r²SCAN": 36.0, "HISS": 38.0, "r²SCAN": 18.0}}, {"charge": 0, "net_spin_μB": 0, "structure_in_HSE06": "An 8-fold site of Hf is empty. Of the host's other atoms, these have drawn together: O–O from 2.83 to 1.45 Å and O–O from 2.83 to 1.45 Å. Of the host's other atoms, these have drawn apart: O–Hf from 2.26 to 3.19 Å.", "relaxation_energy_eV": {"HSE06": 1.51, "DD-r²SCAN": 1.63, "HISS": 1.68, "r²SCAN": 1.18}, "phonon_energy_meV": {"HSE06": 42, "DD-r²SCAN": 44, "HISS": 45, "r²SCAN": 40}, "Huang_Rhys_factor": {"HSE06": 32.0, "DD-r²SCAN": 34.0, "HISS": 34.0, "r²SCAN": 25.0}}], "electron_capture": {"reaction": "v_Hf(+1) + e⁻ → v_Hf(0)", "centre": "attractive", "energy_released_eV": {"HSE06": 6.27, "DD-r²SCAN": 6.79, "HISS": 6.6, "r²SCAN": 5.76}, "barrier_on_the_curves_eV": {"HSE06": "over 2.5", "DD-r²SCAN": "over 2.5", "HISS": "over 2.5", "r²SCAN": "over 2.5"}, "Marcus's_barrier_eV": {"HSE06": "over 2.5", "DD-r²SCAN": "over 2.5", "HISS": "over 2.5", "r²SCAN": "over 2.5"}, "emitted_light_eV": {"HSE06": 4.76, "DD-r²SCAN": 5.15, "HISS": 4.92, "r²SCAN": 4.58}, "its_width_at_0_K_eV": {"HSE06": 0.64, "DD-r²SCAN": 0.65, "HISS": 0.66, "r²SCAN": 0.62}, "absorbed_light_that_frees_the_carrier_eV": {"DD-r²SCAN": 8.26, "HISS": 8.17}, "doubts_on_the_cross_section": "In HSE06 the capture releases over three times its relaxation energy, where one vibration gives far too little, and other routes usually take over. An attractive centre often captures much faster through its hydrogen-like states.", "direct_multiphonon_cross_section_at_300_K_cm²": {"HSE06": "under 1e-24", "DD-r²SCAN": "under 1e-24", "HISS": "under 1e-24", "r²SCAN": "under 1e-24"}, "in_HSE06": {"coupling_eV_per_u½Å": 0.019, "coupling_taken_at": "v_Hf(+1)", "Sommerfeld_factor_at_300_K": 23.0}}, "hole_capture": {"reaction": "v_Hf(0) + h⁺ → v_Hf(+1)", "centre": "neutral", "energy_released_eV": {"HSE06": 0.97, "DD-r²SCAN": 1.8, "HISS": 1.61, "r²SCAN": 0.23}, "barrier_rests_on_an_extended_curve_in": "HSE06, DD-r²SCAN and r²SCAN", "barrier_on_the_curves_eV": {"HSE06": 0.02, "DD-r²SCAN": 0.02, "HISS": 0.0, "r²SCAN": 0.09}, "Marcus's_barrier_eV": {"HSE06": 0.02, "DD-r²SCAN": 0.01, "HISS": 0.0, "r²SCAN": 0.14}, "emitted_light_eV": {"DD-r²SCAN": 0.32}, "absorbed_light_that_frees_the_carrier_eV": {"HSE06": 2.48, "DD-r²SCAN": 3.43, "HISS": 3.28, "r²SCAN": 1.42}, "doubts_on_the_cross_section": "A value over 1.2e-14 cm² passes what s-wave scattering allows at 300 K, so it only shows that the capture is very fast.", "direct_multiphonon_cross_section_at_300_K_cm²": {"HSE06": 2.4e-14, "DD-r²SCAN": 2.5e-14, "HISS": 3.5e-14, "r²SCAN": 1.7e-15}, "its_range_among_the_hybrids_in_decades": 0.2, "in_HSE06": {"coupling_eV_per_u½Å": 0.035, "coupling_taken_at": "v_Hf(+1)", "Sommerfeld_factor_at_300_K": 1.0, "coefficient_at_300_K_cm³_per_s": 1.5e-07, "cross_section_cm²": {"150 K": 3.5e-14, "450 K": 1.8e-14}, "its_activation_energy_near_300_K_eV": -0.02}}, "agreement_between_methods": {"the_level_lies": {"in the gap's lower half": "HSE06, DD-r²SCAN, HISS and r²SCAN"}, "the_lower_barrier_on_the_curves_is": {"the hole's": "HSE06, DD-r²SCAN, HISS and r²SCAN"}, "the_electron's_capture_is": {"inverted": "HSE06, DD-r²SCAN, HISS and r²SCAN"}, "the_hole's_capture_is": {"not inverted": "HSE06 and r²SCAN", "inverted": "DD-r²SCAN and HISS"}, "range_of_λ_among_the_hybrids_as_percent_of_its_mean": 21}, "atoms_in_HSE06": {"orbital_that_takes_the_carrier": "By Löwdin's projections at x = 0.5 and one k-point, which can make like atoms differ, it has 71% on O3 (mostly p), and 2% on the half of the atoms that is furthest from the defect.", "bonds_and_near_distances_that_change_most_Å_from_+1_to_0": ["Hf1–O3 2.341 → 2.052", "O6–O3 3.239 → 3.390", "O3–O7 2.970 → 3.110", "O2–O3 3.714 → 3.848", "Hf1–O12 2.231 → 2.362", "O9–Hf2 2.330 → 2.216", "O3–Si1 1.697 → 1.585", "Hf1–O11 2.200 → 2.292", "Hf3–O10 2.354 → 2.267"], "shortest_distances_between_a_vacancy's_neighbours_Å": ["O–O 1.45 → 1.45 (2.83 in the perfect crystal)", "O–O 1.45 → 1.45 (2.83 in the perfect crystal)", "O–O 2.56 → 2.57 (2.43 in the perfect crystal)", "O–O 2.57 → 2.57 (2.43 in the perfect crystal)", "O–O 2.62 → 2.62 (2.48 in the perfect crystal)", "O–O 2.64 → 2.61 (2.48 in the perfect crystal)"], "columns": "atom | place at x = 0, in Å from the defect's middle | move to x = 1, in Å | moments at x = 0 and 1, in μB | Bader charges likewise", "nearest_atoms": ["O1 | 1.54 0.45 1.00 | 0.03 -0.04 0.01 | 0.01 0.00 | -0.80 -0.81", "O2 | -0.40 -1.58 -1.01 | 0.00 -0.01 0.01 | 0.00 0.00 | -0.81 -0.81", "O3 | -0.09 2.07 -0.43 | 0.06 0.11 0.10 | 0.81 0.00 | -0.88 -1.50", "O4 | -2.18 0.04 0.34 | -0.01 -0.01 0.01 | 0.00 0.00 | -1.50 -1.50", "O5 | 0.59 1.06 1.91 | 0.04 -0.02 0.00 | 0.00 0.00 | -0.87 -0.86", "O6 | -1.04 -0.65 -1.91 | 0.00 0.00 0.01 | 0.00 0.00 | -0.86 -0.86", "O7 | 1.41 0.08 -2.04 | 0.01 -0.04 -0.01 | 0.01 0.00 | -1.51 -1.51", "O8 | -0.04 -1.43 2.06 | -0.01 -0.01 0.01 | 0.00 0.00 | -1.52 -1.52", "Hf1 | 0.05 3.35 1.52 | -0.02 -0.07 -0.13 | 0.00 0.00 | 2.84 2.84", "Si1 | 0.00 3.37 -1.52 | 0.01 -0.07 0.06 | 0.03 0.00 | 3.29 3.30", "O9 | -2.01 3.22 1.03 | -0.08 0.08 0.06 | 0.04 0.00 | -1.52 -1.54", "O10 | 2.08 3.28 1.05 | 0.05 0.04 0.04 | 0.01 0.00 | -1.53 -1.54", "O11 | -1.16 3.19 3.35 | 0.00 -0.03 -0.01 | 0.00 0.00 | -1.53 -1.54", "O12 | 1.24 3.33 3.41 | 0.01 -0.03 0.01 | 0.00 0.00 | -1.53 -1.54", "Hf2 | -3.29 3.26 2.98 | 0.02 0.01 -0.01 | 0.00 0.00 | 2.85 2.85", "Hf3 | 3.33 3.32 3.04 | -0.02 0.00 -0.01 | 0.00 0.00 | 2.85 2.85"]}, "curves_in_HSE06": {"columns": "x | Q in u½Å | the cell's energy in eV above its own minimum, of v_Hf(+1) | of v_Hf(0). Brackets mark a point that the curve leaves out, as one charge's electrons are changing their state there or before it, and a dash one that wasn't obtained.", "points": ["-1.73 | -4.49 | 2.591 | 7.159", "-1.25 | -3.25 | 1.389 | 5.135", "-0.80 | -2.09 | 0.589 | 3.487", "-0.38 | -0.99 | 0.135 | 2.166", "0.00 | 0.00 | 0.000 | 1.208", "0.25 | 0.65 | 0.061 | 0.708", "0.50 | 1.30 | 0.243 | 0.329", "0.75 | 1.95 | 0.523 | 0.086", "1.00 | 2.60 | (0.791) | 0.000", "1.32 | 3.44 | (1.076) | 0.163", "1.61 | 4.19 | – | 0.627", "1.89 | 4.92 | – | 1.432", "2.16 | 5.62 | – | 2.638"]}, "host_crystal": {"primitive_cell_Å": ["3.2906 3.2906 2.9854", "-3.2906 -3.2906 2.9854", "3.2906 -3.2906 -2.9854"], "supercell_matrix": [[3, 1, 1], [-1, 0, 2], [-2, -3, -2]], "nearest_image_Å": 13.7, "means_over_directions_in_r²SCAN": {"optical_permittivity": 3.72, "static_permittivity": 11.6, "mean_longitudinal_optical_phonon_meV": 95}, "masses_of_one_band_and_valley_in_HSE06": {"electron": {"density_of_states": 6.1, "harmonic_mean": 2.6}, "hole": {"density_of_states": 3.6, "harmonic_mean": 2.3}}}, "notes_on_the_results": {"notes_with_values_in_HSE06_unless_they_name_another_method": ["In HSE06 and DD-r²SCAN the carrier changes its orbital on the defect between the minima. The curves keep to one orbital, so barriers beyond that change are less sure."]}, "run_times": ["HSE06 relaxation and search for lower electronic states in our DFT code, 3 runs (179 atoms): 28 to 38 s each on one H100.", "HSE06 in our DFT code: both charges' relaxations, the points of both curves, and the searches for lower electronic states (179 atoms): 235 s on one H100.", "HSE06 relaxation of the perfect supercell, and band edges in the primitive cell, in our DFT code (180 atoms): 23 s on one H200.", "HSE06 electron–phonon couplings with the band edges in our DFT code (179 atoms): 270 s on one H100.", "DD-r²SCAN in our DFT code: both charges' relaxations, the points of both curves, and the searches for lower electronic states (179 atoms): 366 s on one H100.", "DD-r²SCAN relaxation of the perfect supercell, and band edges in the primitive cell, in our DFT code (180 atoms): 21 s on one H200.", "HISS in our DFT code: both charges' relaxations, the points of both curves, and the searches for lower electronic states (179 atoms): 320 s on one H100.", "HISS relaxation of the perfect supercell, and band edges in the primitive cell, in our DFT code (180 atoms): 57 s on one H200.", "r²SCAN in our DFT code: both charges' relaxations, the points of both curves, and the searches for lower electronic states (179 atoms): 991 s on 32 vCPUs (AMD EPYC).", "r²SCAN relaxation of the perfect supercell, and band edges in the primitive cell, in our DFT code (180 atoms): 29 s on 32 vCPUs (AMD EPYC)."]}